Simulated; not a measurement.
{"formula": "AgCuSnTe3", "space_group": "P2_1/m", "property": "electric field gradients and quadrupole couplings", "method": {"name": "r²SCAN+rVV10", "program": "dft", "known_error": "In our tests on 74 crystals, 83 quadrupole couplings of various elements lay typically 10% from the measured ones, and within 25% four times in five, though small ones can be far off."}, "notes": ["The gradients are for atoms at rest. Vzz is the tensor's principal value of largest size. A coupling is the size of eQVzz/h, for the isotope's tabulated quadrupole moment Q (Stone, IAEA, INDC(NDS)-0833, 2021). A site's number counts its element's sites in the structure's order.", "Spin–orbit coupling is left out, which can move the gradients at and beside Sn and Te. In our tests it moved some heavy elements' by next to nothing, and Bi's in Bi₂Se₃ by over half."], "caution": "Some of these results are doubtful; see the notes after them.", "structure": {"cell": {"a": 8.3, "b": 4.295, "c": 8.791, "beta": 85.86}, "sites": [["Ag", "2e", 0.1413, 0.25, 0.3345], ["Cu", "2e", 0.5786, 0.25, 0.9912], ["Sn", "2e", 0.6427, 0.25, 0.3208], ["Te", "2e", 0.0969, 0.25, 0.6611], ["Te", "2e", 0.2484, 0.25, 1.0138], ["Te", "2e", 0.6167, 0.25, 0.6632]], "relaxed_in": "r²SCAN+rVV10", "starting_structure": "a calculated one from the Alexandria database"}, "values": {"sites": {"Ag": {"Vzz_1e21_V_per_m2": 1.54, "asymmetry": 0.89}, "Cu": {"Vzz_1e21_V_per_m2": 3.86, "asymmetry": 0.17, "Vzz_axis": "along c", "isotope": "63Cu", "quadrupole_coupling_size_MHz": 20.5, "highest_NQR_line_MHz": 10.3}, "Sn": {"Vzz_1e21_V_per_m2": -2.18, "asymmetry": 0.94}, "Te1": {"Vzz_1e21_V_per_m2": 20.8, "asymmetry": 0.89}, "Te2": {"Vzz_1e21_V_per_m2": 5.28, "asymmetry": 0.21}, "Te3": {"Vzz_1e21_V_per_m2": 4.27, "asymmetry": 0.27}}}, "ground_state": {"method": "r²SCAN+rVV10", "program": "dft", "energy_above_hull_meV_per_atom": 84, "magnetic_order": "none"}, "notes_on_the_results": {"notes": ["By Löwdin's projections, Cu's d orbitals hold 9.75 electrons, and dxy + dx²−y² − (dxz + dyz)/2 − dz² is −0.03, with z along the axis of Vzz. These counts move charge from anions to cations, so they compare only between sites with like neighbours, and to about 0.03 electron. A positive imbalance makes Vzz more positive, but uneven p orbitals, which aren't counted, often outweigh it.", "At Ag, Sn, Te1, Te2 and Te3, a coarser mesh of k-points may change the gradient by up to a quarter, or by 0.04 × 10²¹ V/m² where it is small.", "Where the asymmetry is near 1, Vzz's sign and axis say little."]}, "run_times": {"this_property": ["r²SCAN+rVV10 single point with electric field gradients, 2 runs (12 atoms): 16 s (300 k-points) and 29 s (660 k-points) on 16 vCPUs (AMD EPYC).", "r²SCAN+rVV10 single point (12 atoms, 300 k-points): 22 s on 16 vCPUs (AMD EPYC).", "Together these used 18 vCPU-minutes."]}}